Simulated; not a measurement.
{"material": "amorphous Si₀.₇Ga₀.₃O₁.₈₅ on SiGe", "family": "amorphous insulators on silicon, germanium and other cubic channels", "design": {"channel": "SiGe", "host": "Si", "guest": "Ga", "share": 0.3, "nitrogen": 0}, "what": "one periodic stack of amorphous Si₀.₇Ga₀.₃O₁.₈₅ and SiGe(001), with two interfaces", "formula": "Ga14Ge44O103Si77", "method": "A stack is periodic, with two abrupt interfaces on SiGe(001), and has no native oxide, interlayer, hydrogen or fixed charge. The insulator has just enough extra anions to take the electrons of the faces' cut bonds. The channel is an unstrained, ordered cell of eight atoms, and not a random alloy. The insulator was melted and quenched between the faces by the learned potential PET-MAD, with every mass set to 25 u, under restraints that keep the channel whole, its back bonds free of anions, the anions apart and the film unpolarised. Then r²SCAN relaxed it for up to about eight steps at one k-point, with the channel's inner planes held, and lined up the two sides by the potentials at their atoms. The insulator's edges are medians over 6 cells of the glass alone, which PET-MAD quenched and r²SCAN relaxed. They are from PBE0 with 1/ε∞ of exact exchange, in one snapshot of PET-MAD's zero-point and 300 K vibrations. The channel's edges are HSE06's at r²SCAN's lattice, with the valence edge raised as spin–orbit coupling raises r²SCAN's. The code is our DFT code, but for the channel's lattice and spin–orbit shift and the glass's ε∞, which are VASP's.", "check_against_measurements": {"summary": "This method failed its check, against internal photoemission from one group on 12 channels and photoemission from seven groups on silicon. Between channels, a change in the insulator's conduction edge over the channel's valence edge was 0.68 eV off (root mean square), where 0.5 was allowed and predicting no change gives 0.70. A change of insulator was 0.69 eV off for electrons, against 0.64, and 0.87 for holes, against 0.92. Without silica, both were about twice as far off as predicting no change. Against internal photoemission, the conduction edges of insulators other than silica lay 0.5 eV too low on silicon, on average, and 0.5 eV too high on germanium. Barriers for holes were 0.7 eV too high on average, and Al₂O₃'s and HfO₂'s on silicon 0.9 to 2.3 eV too high. Nine of the alloy channels weren't compared, SiGe among them. The channel's gap, which the barrier for electrons subtracts, is unchecked, as are the density, the permittivity and the bonds.", "properties": {}}, "caveats": ["The potential feels no long-range field, and it sets where the ions near the interface end up, and so the interface's dipole. Melting eight pairs again in r²SCAN moved their mean barriers by up to 0.7 eV, and the standard errors leave that out.", "A stack has a gap if r²SCAN gives it over 0.3 eV at its one k-point. The others are averaged in, and the mean is unsound if they are the majority.", "By our own rule, a cell is partly crystallised if its cations' strongest Bragg peak is over half a perfect crystal's. Glassy ones have 0.15 to 0.4 of it, and some lie between.", "The hybrid's gaps of these glasses can miss those of real films by about 2 eV either way. Silica's is 9.9 eV against a measured 8.9 (Afanas'ev and Stesmans, 2000)."], "this_stack": {"electron_barrier_ev": 1.631, "hole_barrier_ev": 5.544, "r2scan_gap_at_one_k_point_ev": 0.513}, "mean_of_all_stacks": {"electron_barrier_ev": 2.395, "hole_barrier_ev": 4.782, "percent_with_a_gap": 70.0}, "partly_crystallised": false, "strongest_bragg_peak_of_the_cations": 0.191, "mean_atom_of_the_channel_faces": {"bonds_to_insulator_anions": 2.0, "bonds_to_insulator_cations": 0.062, "bonds_along_the_face": 0.0, "share_with_under_four_bonds": 0.062}, "largest_force_left_ev_angstrom": 0.124, "quench_ps": 13.8, "structure_from_learned_potential": {"lattice_angstrom": [[11.106, 0.0, 0.0], [0.0, 11.106, 0.0], [0.0, 0.0, 33.146]], "sites_fractional": [["Si", 0.0292, 0.0311, 0.4202], ["Ge", 0.2486, 0.2409, 0.4198], ["Si", 0.0383, 0.5212, 0.4213], ["Ge", 0.2535, 0.7262, 0.4189], ["Si", 0.5325, 0.004, 0.4092], ["Ge", 0.7395, 0.2096, 0.4211], ["Si", 0.5267, 0.5194, 0.421], ["Ge", 0.7381, 0.7385, 0.4159], ["Si", 0.1298, 0.3791, 0.378], ["Ge", 0.3869, 0.1255, 0.3767], ["Si", 0.1269, 0.8749, 0.3819], ["Ge", 0.3925, 0.6189, 0.375], ["Si", 0.6283, 0.3721, 0.3815], ["Ge", 0.8895, 0.1236, 0.3754], ["Si", 0.6359, 0.8718, 0.3689], ["Ge", 0.8905, 0.62, 0.3793], ["Si", 0.0075, 0.2558, 0.3354], ["Ge", 0.2484, 0.0007, 0.3371], ["Si", 0.0063, 0.7533, 0.3372], ["Ge", 0.2513, 0.5023, 0.3352], ["Si", 0.5077, 0.254, 0.3361], ["Ge", 0.7577, 0.0062, 0.3327], ["Si", 0.5034, 0.7502, 0.3328], ["Ge", 0.7514, 0.4976, 0.3376], ["Si", 0.1223, 0.125, 0.2932], ["Ge", 0.3778, 0.375, 0.2932], ["Si", 0.1223, 0.625, 0.2932], ["Ge", 0.3778, 0.875, 0.2932], ["Si", 0.6223, 0.125, 0.2932], ["Ge", 0.8778, 0.375, 0.2932], ["Si", 0.6223, 0.625, 0.2932], ["Ge", 0.8778, 0.875, 0.2932], ["Si", 0.0027, 0.0, 0.2513], ["Ge", 0.2472, 0.25, 0.2513], ["Si", 0.0027, 0.5, 0.2513], ["Ge", 0.2472, 0.75, 0.2513], ["Si", 0.5027, 0.0, 0.2513], ["Ge", 0.7472, 0.25, 0.2513], ["Si", 0.5027, 0.5, 0.2513], ["Ge", 0.7472, 0.75, 0.2513], ["Si", 0.1223, 0.375, 0.2094], ["Ge", 0.3778, 0.125, 0.2094], ["Si", 0.1223, 0.875, 0.2094], ["Ge", 0.3778, 0.625, 0.2094], ["Si", 0.6223, 0.375, 0.2094], ["Ge", 0.8778, 0.125, 0.2094], ["Si", 0.6223, 0.875, 0.2094], ["Ge", 0.8778, 0.625, 0.2094], ["Si", 0.0027, 0.25, 0.1675], ["Ge", 0.2472, 0.0, 0.1675], ["Si", 0.0027, 0.75, 0.1675], ["Ge", 0.2472, 0.5, 0.1675], ["Si", 0.5027, 0.25, 0.1675], ["Ge", 0.7472, 0.0, 0.1675], ["Si", 0.5027, 0.75, 0.1675], ["Ge", 0.7472, 0.5, 0.1675], ["Si", 0.1223, 0.125, 0.1256], ["Ge", 0.3778, 0.375, 0.1256], ["Si", 0.1223, 0.625, 0.1256], ["Ge", 0.3778, 0.875, 0.1256], ["Si", 0.6223, 0.125, 0.1256], ["Ge", 0.8778, 0.375, 0.1256], ["Si", 0.6223, 0.625, 0.1256], ["Ge", 0.8778, 0.875, 0.1256], ["Si", 0.0025, 0.001, 0.0831], ["Ge", 0.2433, 0.2525, 0.0815], ["Si", 0.0056, 0.4988, 0.084], ["Ge", 0.2522, 0.745, 0.0839], ["Si", 0.5022, 0.0008, 0.0849], ["Ge", 0.752, 0.2478, 0.0832], ["Si", 0.5032, 0.5029, 0.0816], ["Ge", 0.7463, 0.7517, 0.0814], ["Si", 0.1096, 0.3711, 0.0383], ["Ge", 0.3842, 0.1285, 0.0433], ["Si", 0.1263, 0.8709, 0.0439], ["Ge", 0.3819, 0.6299, 0.0377], ["Si", 0.6288, 0.3769, 0.0416], ["Ge", 0.891, 0.1349, 0.0392], ["Si", 0.6169, 0.8823, 0.0406], ["Ge", 0.8941, 0.6337, 0.0429], ["Si", 0.9737, 0.2853, 0.9832], ["Ge", 0.2632, 0.9885, 0.0035], ["Si", 0.0353, 0.7335, 0.9983], ["Ge", 0.2296, 0.5143, 0.9984], ["Si", 0.5272, 0.2311, 0.0023], ["Ge", 0.7327, 0.0267, 0.0005], ["Si", 0.473, 0.7908, 0.9967], ["Ge", 0.7752, 0.4977, 0.0035], ["O", 0.3606, 0.3583, 0.5435], ["O", 0.6237, 0.1371, 0.9832], ["O", 0.4259, 0.2524, 0.822], ["Ga", 0.0075, 0.0438, 0.7772], ["Si", 0.0555, 0.4257, 0.6156], ["O", 0.1728, 0.1802, 0.8934], ["Si", 0.7384, 0.0562, 0.7546], ["O", 0.0493, 0.1594, 0.7428], ["O", 0.9862, 0.4587, 0.4617], ["O", 0.2638, 0.9382, 0.5715], ["Si", 0.5139, 0.3095, 0.857], ["Si", 0.8085, 0.6617, 0.8054], ["Si", 0.3246, 0.6754, 0.8262], ["O", 0.6807, 0.4701, 0.6109], ["O", 0.5347, 0.2662, 0.5925], ["O", 0.2898, 0.9375, 0.7429], ["Si", 0.416, 0.405, 0.9386], ["O", 0.7631, 0.4079, 0.7118], ["O", 0.7706, 0.1977, 0.7457], ["O", 0.8916, 0.1842, 0.9566], ["Si", 0.1818, 0.4568, 0.8357], ["O", 0.2579, 0.1551, 0.5354], ["O", 0.0282, 0.9983, 0.9045], ["O", 0.2854, 0.2756, 0.4695], ["O", 0.7033, 0.7569, 0.8174], ["O", 0.1627, 0.1885, 0.6732], ["O", 0.2339, 0.9556, 0.6492], ["O", 0.5512, 0.9277, 0.8668], ["O", 0.8042, 0.1979, 0.4707], ["O", 0.9748, 0.5946, 0.5256], ["O", 0.2994, 0.162, 0.7656], ["O", 0.9521, 0.2828, 0.8816], ["O", 0.6257, 0.0406, 0.7838], ["O", 0.3192, 0.7565, 0.467], ["O", 0.0194, 0.0135, 0.6801], ["O", 0.129, 0.6322, 0.9816], ["Si", 0.8972, 0.694, 0.5511], ["O", 0.3821, 0.6927, 0.7819], ["Ga", 0.1309, 0.6805, 0.6172], ["O", 0.5367, 0.7442, 0.9548], ["O", 0.8773, 0.3991, 0.9767], ["O", 0.5913, 0.1865, 0.8657], ["O", 0.4696, 0.0479, 0.5653], ["O", 0.5659, 0.6699, 0.6352], ["O", 0.1354, 0.3846, 0.5177], ["O", 0.0425, 0.3013, 0.5906], ["O", 0.9579, 0.0154, 0.4628], ["Si", 0.304, 0.8737, 0.6129], ["O", 0.2605, 0.5619, 0.7141], ["Si", 0.6191, 0.0809, 0.6744], ["O", 0.6345, 0.0314, 0.6284], ["O", 0.9433, 0.7286, 0.8027], ["O", 0.475, 0.9045, 0.4386], ["Si", 0.4243, 0.8492, 0.4805], ["Ga", 0.9261, 0.946, 0.9412], ["O", 0.5699, 0.6267, 0.56], ["Ga", 0.7043, 0.4881, 0.8666], ["O", 0.8585, 0.9905, 0.7724], ["O", 0.2039, 0.3373, 0.8088], ["O", 0.0802, 0.3159, 0.9499], ["Si", 0.8983, 0.596, 0.6429], ["Si", 0.0798, 0.6824, 0.7992], ["O", 0.772, 0.9615, 0.9531], ["Ga", 0.6834, 0.3074, 0.6084], ["O", 0.6282, 0.625, 0.4264], ["Si", 0.6031, 0.6213, 0.9406], ["Si", 0.8291, 0.5346, 0.7227], ["O", 0.4778, 0.0758, 0.6872], ["O", 0.3843, 0.7887, 0.6974], ["O", 0.4871, 0.5324, 0.7066], ["Si", 0.5669, 0.5582, 0.6034], ["O", 0.9179, 0.2346, 0.6825], ["Ga", 0.3658, 0.9604, 0.692], ["Si", 0.3271, 0.2882, 0.7891], ["O", 0.3069, 0.2788, 0.6154], ["O", 0.9774, 0.8142, 0.5483], ["O", 0.7257, 0.5971, 0.9644], ["O", 0.6277, 0.0955, 0.4295], ["O", 0.9024, 0.3804, 0.5327], ["Ga", 0.4768, 0.6669, 0.6782], ["O", 0.0581, 0.8263, 0.6251], ["O", 0.1909, 0.7435, 0.8251], ["Si", 0.9282, 0.2656, 0.5618], ["Ga", 0.5588, 0.0634, 0.832], ["O", 0.9203, 0.4551, 0.6322], ["O", 0.425, 0.355, 0.8931], ["O", 0.5377, 0.7891, 0.504], ["Si", 0.3375, 0.0355, 0.5434], ["Si", 0.4138, 0.345, 0.5891], ["O", 0.5127, 0.5111, 0.9463], ["O", 0.4416, 0.4805, 0.6061], ["Si", 0.6246, 0.7489, 0.5416], ["O", 0.3803, 0.3963, 0.762], ["O", 0.3819, 0.9977, 0.8169], ["Si", 0.1633, 0.0471, 0.9143], ["O", 0.9687, 0.5013, 0.7312], ["Si", 0.2559, 0.2958, 0.5167], ["O", 0.021, 0.039, 0.6013], ["Ga", 0.5957, 0.768, 0.8575], ["Si", 0.2421, 0.3021, 0.6581], ["Si", 0.368, 0.459, 0.7188], ["O", 0.8214, 0.5543, 0.8372], ["O", 0.0881, 0.5403, 0.8098], ["O", 0.6993, 0.0106, 0.7084], ["O", 0.8091, 0.23, 0.5863], ["O", 0.8768, 0.6642, 0.6002], ["Si", 0.0073, 0.4578, 0.5109], ["O", 0.1111, 0.5386, 0.5907], ["O", 0.5839, 0.4217, 0.8374], ["Ga", 0.3815, 0.9121, 0.8663], ["O", 0.6224, 0.8631, 0.5727], ["Ga", 0.0968, 0.5765, 0.7121], ["O", 0.3049, 0.5375, 0.8393], ["O", 0.9709, 0.1607, 0.5289], ["O", 0.8114, 0.616, 0.6812], ["O", 0.2873, 0.4605, 0.9513], ["Ga", 0.9386, 0.9656, 0.5613], ["O", 0.448, 0.2913, 0.967], ["O", 0.4539, 0.4579, 0.4545], ["O", 0.1238, 0.711, 0.7509], ["O", 0.1811, 0.0552, 0.9633], ["O", 0.1419, 0.4163, 0.8798], ["O", 0.443, 0.9011, 0.6249], ["O", 0.4138, 0.7466, 0.8576], ["O", 0.7111, 0.3858, 0.9086], ["O", 0.3628, 0.9648, 0.5018], ["Si", 0.2769, 0.0279, 0.7834], ["O", 0.7647, 0.7183, 0.5306], ["O", 0.1386, 0.6205, 0.4331], ["O", 0.3427, 0.3459, 0.6893], ["O", 0.3696, 0.8839, 0.9813], ["Ga", 0.8303, 0.287, 0.9181], ["O", 0.1436, 0.001, 0.8015], ["O", 0.0364, 0.633, 0.6628], ["Si", 0.0853, 0.2966, 0.9009], ["Si", 0.7891, 0.2685, 0.7037], ["O", 0.7757, 0.6107, 0.76], ["O", 0.8165, 0.0016, 0.5259], ["Si", 0.0759, 0.961, 0.6386], ["O", 0.1427, 0.4091, 0.6548], ["O", 0.6824, 0.2203, 0.6703], ["Si", 0.0352, 0.1541, 0.6951], ["O", 0.9793, 0.8054, 0.9611], ["O", 0.1369, 0.1252, 0.4269], ["O", 0.6334, 0.6402, 0.8919], ["Si", 0.8793, 0.0963, 0.4954], ["Ga", 0.2891, 0.7538, 0.7431], ["O", 0.2652, 0.9579, 0.8974], ["Si", 0.547, 0.9644, 0.5963], ["O", 0.2854, 0.7314, 0.616]]}, "structure_after_r2scan": {"lattice_angstrom": [[11.106, 0.0, 0.0], [0.0, 11.106, 0.0], [0.0, 0.0, 33.146]], "sites_fractional": [["Si", 0.0253, 0.0263, 0.4199], ["Ge", 0.2355, 0.2358, 0.4183], ["Si", 0.0305, 0.5144, 0.4185], ["Ge", 0.2385, 0.7205, 0.4188], ["Si", 0.5208, 0.0019, 0.4091], ["Ge", 0.7299, 0.2017, 0.4213], ["Si", 0.5273, 0.5133, 0.4263], ["Ge", 0.7258, 0.7204, 0.4059], ["Si", 0.125, 0.3737, 0.3766], ["Ge", 0.3802, 0.1265, 0.3767], ["Si", 0.1228, 0.8721, 0.3819], ["Ge", 0.3887, 0.6134, 0.3793], ["Si", 0.6238, 0.3691, 0.384], ["Ge", 0.8837, 0.1213, 0.3764], ["Si", 0.6236, 0.8708, 0.368], ["Ge", 0.8919, 0.6176, 0.3761], ["Si", 0.0019, 0.2515, 0.3348], ["Ge", 0.2453, 0.9982, 0.3368], ["Si", 0.0054, 0.7546, 0.3355], ["Ge", 0.2506, 0.5004, 0.3353], ["Si", 0.5055, 0.2534, 0.3363], ["Ge", 0.7543, 0.0019, 0.3328], ["Si", 0.4942, 0.7418, 0.333], ["Ge", 0.7438, 0.4931, 0.3375], ["Si", 0.1223, 0.125, 0.2932], ["Ge", 0.3778, 0.375, 0.2932], ["Si", 0.1223, 0.625, 0.2932], ["Ge", 0.3778, 0.875, 0.2932], ["Si", 0.6223, 0.125, 0.2932], ["Ge", 0.8778, 0.375, 0.2932], ["Si", 0.6223, 0.625, 0.2932], ["Ge", 0.8778, 0.875, 0.2932], ["Si", 0.0027, 0.0, 0.2513], ["Ge", 0.2472, 0.25, 0.2513], ["Si", 0.0027, 0.5, 0.2513], ["Ge", 0.2472, 0.75, 0.2513], ["Si", 0.5027, 0.0, 0.2513], ["Ge", 0.7472, 0.25, 0.2513], ["Si", 0.5027, 0.5, 0.2513], ["Ge", 0.7472, 0.75, 0.2513], ["Si", 0.1223, 0.375, 0.2094], ["Ge", 0.3778, 0.125, 0.2094], ["Si", 0.1223, 0.875, 0.2094], ["Ge", 0.3778, 0.625, 0.2094], ["Si", 0.6223, 0.375, 0.2094], ["Ge", 0.8778, 0.125, 0.2094], ["Si", 0.6223, 0.875, 0.2094], ["Ge", 0.8778, 0.625, 0.2094], ["Si", 0.0027, 0.25, 0.1675], ["Ge", 0.2472, 0.0, 0.1675], ["Si", 0.0027, 0.75, 0.1675], ["Ge", 0.2472, 0.5, 0.1675], ["Si", 0.5027, 0.25, 0.1675], ["Ge", 0.7472, 0.0, 0.1675], ["Si", 0.5027, 0.75, 0.1675], ["Ge", 0.7472, 0.5, 0.1675], ["Si", 0.1223, 0.125, 0.1256], ["Ge", 0.3778, 0.375, 0.1256], ["Si", 0.1223, 0.625, 0.1256], ["Ge", 0.3778, 0.875, 0.1256], ["Si", 0.6223, 0.125, 0.1256], ["Ge", 0.8778, 0.375, 0.1256], ["Si", 0.6223, 0.625, 0.1256], ["Ge", 0.8778, 0.875, 0.1256], ["Si", 0.0001, 0.0024, 0.0838], ["Ge", 0.2392, 0.2557, 0.082], ["Si", 0.002, 0.5008, 0.0841], ["Ge", 0.2515, 0.7457, 0.0849], ["Si", 0.498, 0.0018, 0.0856], ["Ge", 0.749, 0.2492, 0.0837], ["Si", 0.4997, 0.5042, 0.0826], ["Ge", 0.7443, 0.7502, 0.0819], ["Si", 0.1021, 0.3715, 0.038], ["Ge", 0.3747, 0.1259, 0.0442], ["Si", 0.1229, 0.8705, 0.0464], ["Ge", 0.3746, 0.6263, 0.0382], ["Si", 0.6202, 0.3751, 0.0428], ["Ge", 0.8795, 0.1267, 0.0398], ["Si", 0.6089, 0.8772, 0.0423], ["Ge", 0.8864, 0.6302, 0.0414], ["Si", 0.9673, 0.2658, 0.9874], ["Ge", 0.2573, 0.983, 0.0047], ["Si", 0.0264, 0.7431, 0.0008], ["Ge", 0.2152, 0.5196, 0.9998], ["Si", 0.5152, 0.2307, 0.0046], ["Ge", 0.7159, 0.0207, 0.0024], ["Si", 0.4673, 0.7846, 0.9992], ["Ge", 0.7674, 0.4859, 0.0037], ["O", 0.3231, 0.3759, 0.5428], ["O", 0.6158, 0.141, 0.9859], ["O", 0.378, 0.2519, 0.8243], ["Ga", 0.9794, 0.0411, 0.7741], ["Si", 0.0239, 0.4284, 0.6107], ["O", 0.1594, 0.1712, 0.8947], ["Si", 0.7105, 0.0366, 0.7544], ["O", 0.0178, 0.1691, 0.7441], ["O", 0.9584, 0.4577, 0.4569], ["O", 0.2235, 0.9594, 0.5699], ["Si", 0.4768, 0.296, 0.8575], ["Si", 0.7763, 0.6467, 0.8056], ["Si", 0.2914, 0.6607, 0.8232], ["O", 0.654, 0.4744, 0.6051], ["O", 0.5086, 0.2745, 0.5827], ["O", 0.2553, 0.9231, 0.7417], ["Si", 0.3968, 0.3986, 0.9413], ["O", 0.7215, 0.3946, 0.7172], ["O", 0.7405, 0.1798, 0.7486], ["O", 0.891, 0.1595, 0.9569], ["Si", 0.1465, 0.4435, 0.8344], ["O", 0.2361, 0.1681, 0.5315], ["O", 0.0142, 0.9895, 0.9056], ["O", 0.2718, 0.2944, 0.4663], ["O", 0.6698, 0.7394, 0.8176], ["O", 0.1212, 0.1991, 0.671], ["O", 0.1946, 0.9546, 0.6488], ["O", 0.5205, 0.9066, 0.8666], ["O", 0.7927, 0.1826, 0.4717], ["O", 0.9302, 0.5888, 0.5214], ["O", 0.2704, 0.1499, 0.7651], ["O", 0.9349, 0.2726, 0.885], ["O", 0.6034, 0.0162, 0.7857], ["O", 0.296, 0.7586, 0.4677], ["O", 0.9865, 0.0215, 0.6842], ["O", 0.1184, 0.6414, 0.9825], ["Si", 0.8626, 0.6818, 0.5515], ["O", 0.3469, 0.683, 0.779], ["Ga", 0.0649, 0.6986, 0.6093], ["O", 0.5315, 0.7326, 0.958], ["O", 0.8573, 0.3699, 0.9776], ["O", 0.5469, 0.1682, 0.8646], ["O", 0.4364, 0.0514, 0.5658], ["O", 0.5373, 0.6654, 0.6362], ["O", 0.1063, 0.3897, 0.5136], ["O", 0.0183, 0.3021, 0.5862], ["O", 0.9515, 0.0004, 0.4622], ["Si", 0.2594, 0.8815, 0.6089], ["O", 0.2207, 0.5539, 0.7139], ["Si", 0.5814, 0.0692, 0.6773], ["O", 0.5929, 0.0268, 0.6303], ["O", 0.909, 0.7171, 0.8042], ["O", 0.4553, 0.9074, 0.4386], ["Si", 0.3988, 0.8543, 0.4794], ["Ga", 0.9085, 0.9722, 0.9456], ["O", 0.5376, 0.634, 0.5597], ["Ga", 0.6788, 0.4647, 0.8671], ["O", 0.8358, 0.9745, 0.7694], ["O", 0.1598, 0.3246, 0.8063], ["O", 0.0667, 0.3043, 0.9518], ["Si", 0.8591, 0.5779, 0.6419], ["Si", 0.0444, 0.6707, 0.7989], ["O", 0.7502, 0.9576, 0.9547], ["Ga", 0.6597, 0.3187, 0.5916], ["O", 0.6325, 0.6208, 0.432], ["Si", 0.5898, 0.6078, 0.942], ["Si", 0.7938, 0.5198, 0.7228], ["O", 0.4404, 0.0576, 0.6901], ["O", 0.3393, 0.7742, 0.6935], ["O", 0.4493, 0.5267, 0.708], ["Si", 0.5369, 0.5613, 0.6018], ["O", 0.876, 0.2345, 0.6845], ["Ga", 0.3269, 0.9452, 0.6903], ["Si", 0.287, 0.2783, 0.7885], ["O", 0.2879, 0.2732, 0.614], ["O", 0.9632, 0.7896, 0.5588], ["O", 0.7171, 0.5785, 0.9627], ["O", 0.6181, 0.0879, 0.4309], ["O", 0.8764, 0.3713, 0.5274], ["Ga", 0.4417, 0.656, 0.6775], ["O", 0.001, 0.8267, 0.6378], ["O", 0.1586, 0.7306, 0.8236], ["Si", 0.9084, 0.2593, 0.5568], ["Ga", 0.5308, 0.0414, 0.8323], ["O", 0.8876, 0.4395, 0.6296], ["O", 0.4019, 0.3465, 0.8961], ["O", 0.5108, 0.7973, 0.5044], ["Si", 0.3079, 0.0455, 0.541], ["Si", 0.3844, 0.3496, 0.586], ["O", 0.4984, 0.4997, 0.9498], ["O", 0.4143, 0.4806, 0.6067], ["Si", 0.5947, 0.7557, 0.5415], ["O", 0.3393, 0.3862, 0.7611], ["O", 0.3513, 0.982, 0.8154], ["Si", 0.1484, 0.0372, 0.9153], ["O", 0.9352, 0.4879, 0.7286], ["Si", 0.2312, 0.3082, 0.5125], ["O", 0.9908, 0.0335, 0.6034], ["Ga", 0.5638, 0.7464, 0.8578], ["Si", 0.2112, 0.3029, 0.6541], ["Si", 0.3293, 0.4521, 0.7184], ["O", 0.7894, 0.5367, 0.8364], ["O", 0.0502, 0.5294, 0.8107], ["O", 0.6641, 0.9924, 0.7092], ["O", 0.785, 0.2262, 0.5805], ["O", 0.8333, 0.6496, 0.5998], ["Si", 0.9758, 0.4559, 0.5056], ["O", 0.0607, 0.5475, 0.5859], ["O", 0.5554, 0.4032, 0.8384], ["Ga", 0.3515, 0.8931, 0.8642], ["O", 0.5912, 0.8662, 0.5739], ["Ga", 0.057, 0.5723, 0.7087], ["O", 0.2716, 0.5222, 0.835], ["O", 0.9576, 0.1501, 0.528], ["O", 0.7711, 0.5936, 0.68], ["O", 0.2703, 0.4604, 0.9529], ["Ga", 0.9236, 0.9505, 0.5629], ["O", 0.4277, 0.2863, 0.9705], ["O", 0.4717, 0.4621, 0.4652], ["O", 0.084, 0.7003, 0.7501], ["O", 0.1729, 0.0474, 0.9641], ["O", 0.1217, 0.4052, 0.8799], ["O", 0.3998, 0.8961, 0.6221], ["O", 0.3822, 0.7273, 0.8553], ["O", 0.6919, 0.3625, 0.9089], ["O", 0.3359, 0.9689, 0.5011], ["Si", 0.2468, 0.0151, 0.782], ["O", 0.7366, 0.7275, 0.5319], ["O", 0.1274, 0.6117, 0.4348], ["O", 0.3062, 0.3422, 0.6877], ["O", 0.365, 0.878, 0.9834], ["Ga", 0.8187, 0.278, 0.9234], ["O", 0.1122, 0.9926, 0.7994], ["O", 0.996, 0.6195, 0.6593], ["Si", 0.0698, 0.2854, 0.9028], ["Si", 0.7462, 0.256, 0.7071], ["O", 0.7467, 0.6012, 0.7595], ["O", 0.8126, 0.982, 0.5249], ["Si", 0.0368, 0.9619, 0.6434], ["O", 0.1212, 0.4154, 0.6471], ["O", 0.6371, 0.2064, 0.6776], ["Si", 0.9995, 0.1644, 0.6963], ["O", 0.9657, 0.833, 0.9695], ["O", 0.1283, 0.122, 0.4326], ["O", 0.608, 0.6226, 0.8926], ["Si", 0.8715, 0.0805, 0.4939], ["Ga", 0.2494, 0.7393, 0.7406], ["O", 0.2479, 0.9451, 0.8984], ["Si", 0.5092, 0.964, 0.5965], ["O", 0.2227, 0.7441, 0.6073]]}, "definitions": "The barrier for holes is the channel's valence edge less the insulator's, and that for electrons is the insulator's conduction edge less the channel's. By our own rule, the glass's valence edge passes over one filled level for every 20 anions, which in oxides usually puts it 0.2 to 0.7 eV under the highest, and with nitrogen can put it further. Its conduction edge passes over up to as many empty levels that are spread over fewer than ten atoms.", "run_times": ["r²SCAN and HSE06 on the channel's crystal in our DFT code (8 atoms): 40 s on 16 vCPUs (AMD EPYC).", "melt, quench and vibrations of the glass with PET-MAD, 6 runs (114 atoms): 1,283 to 2,801 s each on 4 vCPUs (AMD EPYC, Intel Xeon).", "r²SCAN relaxation of the glass in our DFT code, 6 runs (114 atoms): 145 to 784 s each on 16 vCPUs (AMD EPYC, Intel Xeon).", "levels of the glass in our DFT code, once with HSE06 and twice with dielectric-dependent PBE0, 6 runs (114 atoms): 273 to 791 s each on 16 vCPUs (AMD EPYC, Intel Xeon).", "melt and quench of the insulator on the channel with PET-MAD, 10 runs (238 atoms): 671 to 2,438 s each on 16 vCPUs (AMD EPYC, Intel Xeon).", "r²SCAN relaxation of the stack in our DFT code, 10 runs (238 atoms): 186 to 750 s each on 16 vCPUs (AMD EPYC, Intel Xeon)."]}